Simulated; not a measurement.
{"formula": "Cu2ZnSiTe2S2", "space_group": "C2", "property": "point defect", "of": {"defect": "Si vacancy"}, "method": {"name": "HSE06 supercell at one k-point, with the atoms held where r²SCAN left them after a search in PBEsol, and corrected for its size", "program": "VASP 6.6.1, with our DFT code for the band gap and the permittivities, and pydefect 0.10.1 for the correction"}, "notes": ["Charges from +2 to −4 were calculated, in a supercell of 48 atoms whose images lie 10.5 Å apart. There, at one mean-value k-point, away from Γ, VASP relaxed 47 defect structures with PBEsol, and then, with r²SCAN, the best at each charge that the defect held. A relaxation stops, often at its first step in the second functional, once it is predicted to gain under 4 meV more in the first or 8 meV in the second, and that gain is counted. One that runs out of steps may have up to 50 meV left. The size correction (after Kumagai and Oba) uses a static permittivity of 10.8 to 11.4 by axis.", "At a charge of −2 or above, the vacancy's holes can bond the anions around it in many ways. So further starting structures brought those anions together, or moved one towards the empty site. The most promising new structures, if any, were also relaxed in r²SCAN, and count where it finds them clearly lower. A still lower one isn't ruled out.", "Each charge's spin was chosen at a k-point that splits degenerate levels, and in PBEsol unless another came close there, so a higher one may be the true one.", "The remaining notes are on the crystal's structure and ground state.", "r²SCAN puts Cu's and Ag's filled d levels too high, so such a compound's gap is typically 0.6 to 1.1 eV too narrow, and can close."], "caution": "Some of these results are doubtful; see the notes after them.", "values": {"host_band_gap_eV": 1.78, "stable_charges": null, "transition_levels": [{"charges": "+2/+1", "above_valence_band_eV": null, "below_conduction_band_eV": null}, {"charges": "+1/0", "above_valence_band_eV": null, "below_conduction_band_eV": null}, {"charges": "0/-1", "above_valence_band_eV": null, "below_conduction_band_eV": null}, {"charges": "-1/-2", "above_valence_band_eV": null, "below_conduction_band_eV": null}, {"charges": "-2/-3", "above_valence_band_eV": 1.37, "below_conduction_band_eV": 0.4}, {"charges": "-3/-4", "above_valence_band_eV": null, "below_conduction_band_eV": null}]}, "structure": {"cell": {"a": 12.405, "b": 5.602, "c": 5.575, "beta": 115.35}, "sites": [["Cu", "4c", 0.2496, 0, 0.3062], ["Zn", "2a", 0, 0.4745, 0], ["Si", "2b", 0, 0.0402, 0.5], ["Te", "4c", 0.1335, 0.7689, 0.871], ["S", "4c", 0.1192, 0.245, 0.383]], "relaxed_in": "r²SCAN", "starting_structure": "a calculated one from the Open Quantum Materials Database"}, "ground_state": {"method": "r²SCAN", "program": "our DFT code", "energy_above_hull_meV_per_atom": 54, "magnetic_order": "none"}, "notes_on_the_results": {"notes": ["VASP then ran HSE06 on seven of the defect's structures and on the perfect cell, with the atoms held. Those are the states that were stable in r²SCAN or might become so, and the hybrid hasn't tested any other charge. The valence-band top is the perfect cell's highest level, moved by r²SCAN's step from its k-point to the true top, and the gap of 1.8 eV is HSE06's by our DFT code. These values leave out spin–orbit coupling, which narrows the ground state's gap by 0.07 eV.", "The study in r²SCAN has these doubts. The closed shell at a charge of 0 came out unstable beside a stable open one, from whose structure it wasn't started. So a lower form or spin of it may have been missed, and its energy and levels aren't settled. The closed shell at a charge of −4 didn't come out stable, but may be, since in r²SCAN the size correction and the valence-band top's move to HSE06's come to over two thirds of its level's height. The hybrid ran only on its structures, so a level beside a charge of 0 isn't settled here either.", "A hybrid can put a charge's structures and spins in another order than r²SCAN does, and tends to favour bonds between anions. So any other one that r²SCAN had relaxed was to be repeated too, if by r²SCAN's differences of energy it would come within 0.2 eV of being stable in HSE06, or within 0.8 eV where it has more such bonds than r²SCAN's choice. That added four runs, at a charge of 0, −1 and −2, but none of them changes the stable states.", "The level (−2/−3) lies 1.37 eV above the valence-band top and 0.40 eV below the conduction-band bottom.", "At a charge of −4, its 2 nearest S (at first 2.18 Å away) move about 0.1 Å outwards, and its 2 nearest Te (at first 2.53 Å away) move about 0.15 Å inwards. At a charge of −3, with one unpaired electron and 52% of the atoms' spin on two Te, its 2 nearest S (at first 2.18 Å away) move about 0.1 Å outwards, and its 2 nearest Te (at first 2.53 Å away) move about 0.15 Å inwards. At a charge of −2, with two unpaired electrons and 40% of the atoms' spin on two Te, its 2 nearest S (at first 2.18 Å away) move about 0.05 Å outwards, and its 2 nearest Te (at first 2.53 Å away) move about 0.15 Å inwards. At a charge of −1, with three unpaired electrons and 44% of the atoms' spin on two Te and two S, its 2 nearest S (at first 2.18 Å away) move about 0.1 Å outwards, and its 2 nearest Te (at first 2.53 Å away) move about 0.15 Å inwards. At a charge of 0, its 2 nearest S (at first 2.18 Å away) move about 0.2 Å outwards, and its 2 nearest Te (at first 2.53 Å away) move about 0.5 Å inwards, and two Te have formed a bond of 2.96 Å.", "At a charge of 0 and −1 a carrier has a wide orbital, which in so small a cell gains up to 0.12 eV too much by exchange with itself, so it may be bound that much less.", "Separate calculations, on this crystal or similar ones, suggest that, at a charge of 0, −1, −2, −3 or −4, the vacancy may have a lower structure than this search found, in which an atom of another element has left its own site for the empty one. So the values that this is estimated to change most aren't given, and others may be off by some tenths of an eV. The other values and notes are for the structures that were found, which may persist behind a barrier that wasn't calculated."], "on_the_method": {"known_error": "This sort of defect wasn't checked systematically, but donors' levels deeper than 0.1 eV were 0.3 eV from measured ones on average, and anion vacancies' 0.5 eV."}}, "run_times": {"this_property": ["Our DFT code, r²SCAN single point (8 atoms, 48 k-points): 9 s on 4 vCPUs (Intel Xeon 6975P-C).", "Our DFT code, HSE06 single point with band energies (8 atoms, 100 k-points, bands at 3 k-points): 2.0 min on 16 vCPUs (AMD EPYC).", "Our DFT code, r²SCAN single point with band energies (8 atoms, 135 k-points, bands at 4 k-points): 13 s on 4 vCPUs (AMD EPYC).", "Our DFT code, r²SCAN DFPT Γ-point phonons, permittivity and Born charges with their ground state (8 atoms, 128 k-points, further k-points of its own for the field's response): 2.9 min on 4 vCPUs (AMD EPYC 9R45).", "pydefect, finite-size charge corrections, 54 runs: 2 to 5 s each on 4 vCPUs, summing to 2.3 min.", "Its runs, timed or not, include those on the perfect crystal, and the semilocal search for the defect's structures."]}}